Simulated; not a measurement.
{"formula": "Ni2AlO4", "space_group": "Fd-3m", "property": "surface energy and work function", "of": {"face": "(1 1 1)", "termination": "half a plane of Ni, with Al at 0.58 Å beneath it as cut"}, "method": {"name": "r²SCAN on a slab", "program": "dft", "known_error": "In our r²SCAN tests on four faces of Fe and Ni, work functions were 0.25 to 1.0 eV too low, and Fe's mean surface energy matched measurement; other magnets' are untested."}, "notes": ["The slab was started in the crystal's magnetic order, and no other was tried at the face.", "The surface stress is rough: in our test on one face of a metal, it went from 0.8 to 1.9 N/m with the mesh and the thickness.", "The moments are sizes, for each element's outermost atoms, however deep those lie. Each is within a sphere whose radius is about 0.4 of its atom's shortest bond, so a change in that bond at the face changes the value by that alone.", "The cut leaves half of one plane on each side, and a face that ends in a whole plane can have very different values.", "The cut breaks 10.6 Ni–O (2.00 Å) and 7.1 Al–O (1.80 Å) bonds per nm², for the two new faces together.", "The slab's atoms weren't shaken in DFT, so any distortion that orders the orbitals at the face may have been missed. In our tests with a U on six faces whose ions have a choice of orbitals, shaking lowered two surface energies, by 12 and 23%.", "The slab is bare and stoichiometric. A learned potential (PET-OMat) chose its cut and starting positions, from which r²SCAN relaxed it, with its middle held. A reconstruction may have been missed, and no other thickness was tried.", "The remaining notes are on the crystal's structure and ground state.", "Without a U, r²SCAN can turn an insulating oxide or halide with moments into a metal.", "r²SCAN can give a metal moments that are too large, or that the real one lacks, and can choose the wrong order."], "caution": "Some of these results are doubtful; see the notes after them.", "structure": {"origin_choice": 2, "cell": {"a": 8.091}, "sites": [["Ni", "16c", 0, 0, 0], ["Al", "8b", 0.375, 0.375, 0.375], ["O", "32e", 0.2468, 0.2468, 0.2468]], "relaxed_in": "r²SCAN", "starting_structure": "a calculated one from the Materials Project", "slab": {"atoms": 84, "thickness_A": 14.0, "surface_cell": {"a": 5.72, "b": 9.91, "gamma": 90.0}}}, "values": {"surface_energy_J_per_m2": 1.87, "work_function_eV": 4.5, "tensile_surface_stress_averaged_over_directions_N_per_m": -1.6, "outer_atoms_move_out_from_slab_middle_A": {"Ni": 0.0}, "moment_within_spheres_of_topmost_atoms_μB": {"Ni": 1.53}, "their_moment_within_spheres_in_the_crystal_μB": {"Ni": 1.34}}, "ground_state": {"method": "r²SCAN", "program": "dft", "energy_above_hull_meV_per_atom": 57, "magnetic_order": "ferromagnetic", "kind_of_order_is_decided_in_this_method": false}, "notes_on_the_results": {"notes": ["Relaxing forms new Al–O bonds of 1.92 Å in place of severed ones.", "In r²SCAN+U (U = 2.4 eV on Ni) the crystal is a metal. Here it's relaxed and cut without the U, which our slabs keep only for closed shells, or for magnets with a clear gap. The slab's d or f electrons may still have settled in other orbitals than the crystal's, which isn't checked directly.", "Another cut of this face gives 2.04 J/m², as the mean of its two sides.", "The remaining notes are on the crystal's structure and ground state.", "Another structure of this formula, one from the Materials Project in space group Imma, lies 10 meV per atom below the crystal.", "The magnetic order is undecided, since the lowest states are too close to rank with confidence."]}, "run_times": {"this_property": ["The learned potential PET-OMat, first guess at the structure, which DFT may not use (14 atoms): 13 s on 4 vCPUs (AMD EPYC).", "The learned potential PET-OMat, screening and relaxations of candidate slabs, 4 runs: from 74 s (at most 96 atoms, 1 face) to 4.8 min (at most 155 atoms, 2 faces) on 16 vCPUs, summing to 14 min.", "r²SCAN relaxation in a fixed cell (42 atoms, 49 k-points, spin-polarised, cell with vacuum, 7 steps): 6 s on one H100 GPU.", "r²SCAN relaxation in a fixed cell (84 atoms, 25 k-points, spin-polarised, cell with vacuum, 6 steps): 1.8 min on 16 vCPUs (AMD EPYC).", "r²SCAN single point, 2 runs (spin-polarised, cell with vacuum): 1.7 min (42 atoms, 100 k-points) and 2.0 min (84 atoms, 49 k-points) on 16 vCPUs (AMD EPYC).", "r²SCAN single point, 2 runs (spin-polarised): 2.8 min (14 atoms, 1,700 k-points) and 4.6 min (28 atoms, 833 k-points) on 4 vCPUs (AMD EPYC).", "r²SCAN relaxation in a fixed cell, 4 runs (spin-polarised, cell with vacuum): from 76 s (42 atoms, 49 k-points, 6 steps) to 3.3 min (56 atoms, 35 k-points, 8 steps) on 16 vCPUs (AMD EPYC), summing to 10 min.", "r²SCAN single point, 7 runs (spin-polarised): from 36 s (14 atoms, 1,400 k-points) to 3.3 min (84 atoms, 60 k-points, cell with vacuum) on 16 vCPUs (AMD EPYC), summing to 13 min.", "Together these used 12 vCPU-hours and 6 s of an H100.", "These runs were for 6 cuts of its faces together."]}}